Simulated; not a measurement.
{"formula": "CoCu2", "space_group": "Cmcm", "property": "magnetic moments under pressure", "method": {"name": "r²SCAN, from cells of slightly less and more volume with the shape and atoms relaxed, at 0 K", "program": "dft", "known_error": "In our tests of r²SCAN on three strongly magnetic metals, the net moment's fall with pressure was within 12% of the measured one in two of them, but three times too small in YFe₂, and in 29 crystals whose d ln m/d ln V was 1 or more, another meta-GGA found no magnetic order in half, and typically differed by a factor of two in the rest."}, "notes": ["The remaining notes are on the crystal's structure and ground state.", "r²SCAN puts the magnetic metals Cr, Fe and Co too low in energy beside many of their compounds, so one that has been made can seem unstable, most of all where that element is among its competing phases.", "r²SCAN can give a metal moments that are too large, or that the real one lacks, and can choose the wrong order."], "values": {"log_moment_slope_with_log_volume": 0.48, "hydrostatic_bulk_modulus_GPa": 168}, "structure": {"cell": {"a": 2.498, "b": 13.198, "c": 4.112}, "sites": [["Co", "4c", 0, 0.2283, 0.25], ["Cu", "4c", 0, 0.5588, 0.25], ["Cu", "4c", 0, 0.8922, 0.25]], "relaxed_in": "r²SCAN", "starting_structure": "a calculated one from the Alexandria database"}, "ground_state": {"method": "r²SCAN", "program": "dft", "energy_above_hull_meV_per_atom": 107, "magnetic_order": "antiferromagnetic"}, "notes_on_the_results": {"notes": ["With 2% less and more volume (steps of 0.02 in ln V), and the shape and atoms relaxed, in the same magnetic order, the pressure changes by +3.48 and −3.22 GPa, which is a bulk modulus of 168 GPa. Each 1% of volume changes a by 0.35%, b by 0.28% and c by 0.36%.", "The integral of the spin density's size, which is 0.73 μB per atom, changes by −0.96% when squeezed and by +0.97% when stretched, so d ln m/d ln V is 0.48."]}, "run_times": {"this_property": ["r²SCAN relaxation in a fixed cell, 8 runs (12 atoms, 660 k-points, spin-polarised): from 30 s (1 step) to 77 s (4 steps) on 16 vCPUs (Intel Xeon), summing to 7.7 min."]}}